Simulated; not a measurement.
{"material": "amorphous Sn₇₆Zn₁₃Ge₁₁ oxide", "nominal_atomic_percent": {"Ge": 3.83, "O": 65.16, "Sn": 26.48, "Zn": 4.53}, "how_its_cells_were_made": "The learned potential PET-MAD-S 1.6 cooled 6 melts of about 100 atoms (starting temperature 3300 to 3900 K) at 73 to 85 K/ps, with its pressure corrected to DFT's, to 45% of their starting temperature, and then to 300 K in a few ps. VASP, in r²SCAN+rVV10 without spin, then relaxed each glass's atoms and volume at 0 K. Springs kept the hot anions from pairing. So fast a quench leaves more disorder than a real glass has, and the composition may really crystallise or unmix.", "cell": "Number 1 of 6. One cell's values scatter about the glass's.", "atoms_in_the_cell": {"Ge": 4, "O": 64, "Sn": 26, "Zn": 4}, "structure": {"method": "A learned potential's quench, last relaxed in r²SCAN+rVV10 by our DFT code.", "cubic_cell_side_angstrom": 10.68, "positions_angstrom": {"Ge": [[5.56, 0.35, 5.17], [7.67, 5.92, 4.64], [10.09, 6.29, 6.92], [0.66, 6.0, 2.57]], "O": [[4.26, 9.97, 4.22], [1.46, 3.38, 5.83], [7.15, 1.16, 5.64], [2.13, 0.79, 5.87], [2.06, 1.91, 3.2], [6.82, 3.34, 0.07], [1.1, 2.29, 0.76], [8.64, 5.91, 6.07], [8.91, 9.13, 2.33], [6.4, 10.57, 3.34], [1.34, 9.09, 0.28], [1.52, 4.36, 9.63], [4.9, 1.93, 4.78], [7.48, 7.42, 3.75], [3.58, 2.69, 7.27], [2.28, 6.72, 2.86], [0.74, 2.32, 8.27], [10.35, 9.97, 9.03], [0.88, 4.41, 3.14], [0.04, 4.66, 7.36], [6.24, 1.8, 8.5], [3.68, 2.3, 10.11], [9.65, 2.7, 4.52], [6.72, 4.95, 8.44], [4.71, 1.97, 1.76], [8.36, 4.77, 3.51], [9.42, 8.55, 5.9], [4.92, 6.77, 3.9], [3.34, 7.92, 5.61], [4.24, 5.14, 9.88], [3.88, 8.07, 8.44], [1.43, 9.23, 6.93], [2.59, 0.14, 8.95], [3.65, 4.41, 4.55], [7.45, 2.41, 2.88], [9.59, 7.05, 8.45], [7.37, 0.16, 0.71], [4.77, 10.61, 6.87], [1.56, 7.07, 9.06], [9.63, 3.65, 1.27], [5.05, 10.16, 9.54], [5.67, 7.08, 6.78], [8.77, 8.56, 10.48], [7.95, 6.04, 0.75], [10.01, 0.98, 2.0], [6.49, 9.36, 5.61], [7.61, 9.95, 8.01], [9.0, 1.76, 9.52], [5.65, 4.76, 1.98], [9.09, 4.35, 9.39], [10.09, 6.91, 3.31], [3.45, 10.28, 1.24], [3.08, 4.47, 1.33], [3.45, 7.51, 0.56], [9.18, 10.62, 4.33], [3.33, 5.56, 7.34], [0.57, 6.34, 0.78], [1.26, 9.29, 3.63], [6.43, 7.6, 9.27], [9.99, 0.83, 6.76], [8.31, 3.18, 6.78], [6.43, 4.72, 5.16], [0.81, 6.78, 6.05], [5.89, 8.54, 1.75]], "Sn": [[5.75, 8.56, 3.79], [10.26, 2.86, 6.43], [4.87, 3.59, 0.47], [2.5, 9.64, 5.18], [10.51, 3.16, 10.11], [8.23, 0.47, 2.59], [2.08, 3.95, 7.73], [7.58, 3.17, 8.76], [5.77, 8.97, 7.8], [2.83, 1.54, 1.3], [5.2, 6.19, 8.51], [8.44, 10.28, 6.17], [4.37, 1.23, 8.48], [0.97, 0.29, 7.78], [0.09, 2.64, 2.71], [3.3, 9.21, 10.1], [7.71, 4.2, 1.68], [3.9, 5.43, 2.89], [2.41, 5.89, 10.6], [8.48, 10.52, 9.76], [10.01, 8.76, 4.0], [7.71, 7.86, 1.41], [10.67, 8.09, 9.88], [2.33, 7.38, 7.19], [7.55, 3.01, 4.83], [3.03, 2.48, 5.0]], "Zn": [[8.06, 6.17, 9.36], [4.66, 5.78, 5.64], [2.2, 8.57, 2.0], [5.49, 0.06, 1.41]]}}, "density": {"method": "The volume that VASP's r²SCAN+rVV10 gave after the learned potential's quench.", "known_error": "It was 4% from the measured density (root mean square) in 45 oxide glasses and dense films.", "g_per_cm3": 6.36}, "thermal_conductivity": {"method": "Calculated by the harmonic theory of Allen and Feldman, in r²SCAN+rVV10 without spin, by our plane-wave PAW DFT code. That relaxed the cell's atoms again at its volume, to 0.003 eV/Å, and found its force constants by perturbation theory, at 500 eV and Γ. They were interpolated to 4×4×4 wavevectors, with the long-ranged forces of the Born charges. A mode's diffusivity sums its couplings to the others by the heat flux, and we gave that sum's delta function a Gaussian's standard deviation of 1.1 meV, which is four spacings of the lower half of the modes. The modes have Bose–Einstein statistics, and the structure is frozen at every temperature. Anharmonicity, the long free paths of sound waves, any electrons' heat and a film's interfaces are left out.", "known_error": "It usually reads low, and it failed its check on films. For about 55 bulk oxide glasses at room temperature, it gave a median 0.8 of the measured value, and 0.65 to 1.1 for eight in ten. About a quarter of those were measured as diffusivities, which we multiplied by our own heat capacities. For 19 oxide and nitride films the median was 0.8 too, but that range was 0.5 to 1.6, and it predicted the changes between one laboratory's films no better than assuming none. In–Zn and In–Ga–Zn oxides read 0.45 to 0.75, and no oxide of Hf or Zr could be checked. Other temperatures are nearly unchecked, and the cold values can be much lower still, as Si₃N₄'s was at 100 K.", "at_300_k_w_per_m_k": 0.803, "along_x_y_and_z_at_300_k_w_per_m_k": [0.825, 0.835, 0.749], "by_temperature_w_per_m_k": {"100 K": 0.437, "150 K": 0.585, "200 K": 0.685, "250 K": 0.755, "300 K": 0.803, "400 K": 0.863, "500 K": 0.895, "600 K": 0.915}}, "dielectric_response": {"method": "Perturbation theory in r²SCAN+rVV10 by our DFT code, on a shifted 2×2×2 mesh, with the ions' part from the harmonic modes at Γ. One soft mode can dominate that part in a cell.", "known_error": "These weren't themselves checked against measurements. In 356 oxide cells both constants were a median 2% above those of a method in VASP, whose static constant erred by about 25% against measured oxides. That one was 1.6 to 1.8 times too high for five of nine films with much La or Zr, and only 0.4 to 0.6 of the four highest measured constants, those of Nb₂O₅, SrTa₂O₆, LaLuO₃ and a bismuth borate.", "electronic_dielectric_constant": 4.21, "static_dielectric_constant": 14.0, "mean_born_charges_e": {"Ge": 3.69, "O": -2.05, "Sn": 4.1, "Zn": 2.37}}, "run_times": ["r²SCAN+rVV10 relaxation, perturbation theory with a field and Allen–Feldman sums in our DFT code (98 atoms): 613 s on 16 vCPUs (AMD EPYC)."]}